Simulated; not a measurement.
{"formula": "Ta6Zn7", "space_group": "R-3m", "property": "optical response and colour of a metal", "method": {"name": "r²SCAN", "program": "dft", "known_error": "In our tests on 21 metals, its reflectance near 633 nm missed the measured one by 4 percentage points in the median, but by 19 to 28 in copper, TiN and AuAl₂, and in an earlier test by 38 in VN."}, "notes": ["The spectrum is that of independent particles, without local fields or spin–orbit coupling. The free electrons' damping isn't calculated, but taken as 0.1 eV. The transitions between bands are smeared by 0.1 eV, and their lifetimes, which would smooth peaks and dips, are left out.", "A reflectance is a flat surface's at normal incidence, and the colour is that of its mirror reflection in daylight. They and ε are means over polarisations. The film is free-standing and has that mean ε, and the sunlight is AM1.5G. The sphere is far smaller than the wavelength, and a value for a range is a mean over photon energy.", "The lowest plasmon is taken as the first energy at which ε₁ rises through zero with an ε₂ under 2, or under 5 if that zero is sharp. The strongest peak of energy loss can lie far higher. Over 8 eV ε₁ often grazes zero, so the plasmon can be many eV wide, and another zero could have counted. Its energy hasn't been tested against measurement."], "structure": {"cell": {"a": 5.016, "c": 27.309}, "sites": [["Ta", "6c", 0, 0, 0.1648], ["Ta", "6c", 0, 0, 0.3506], ["Ta", "6c", 0, 0, 0.4544], ["Zn", "3a", 0, 0, 0], ["Zn", "18h", 0.1641, 0.8359, 0.7419]], "relaxed_in": "r²SCAN", "starting_structure": "a calculated one from the Materials Project"}, "values": {"unscreened_plasma_energy_of_free_electrons_eV": 2.46, "least_unscreened_plasma_energy_over_polarisations_eV": 2.14, "polarisation_of_plasmon_and_onset": "along c", "lowest_plasmon_eV": 18.36, "interband_onset_eV": null, "reflectance_percent": {"450 nm": 49, "550 nm": 53, "633 nm": 57, "650 nm": 57}, "permittivity_at_633_nm": {"ε1": -1.1, "ε2": 24}, "interband_ε2": {"0.5 eV": 75, "0.75 eV": 53, "1 eV": 45, "1.25 eV": 35, "1.5 eV": 29, "2 eV": 23, "3 eV": 15, "5 eV": 9.3}, "plasmonic_quality_−ε1/ε2_at_633_nm": 0.04, "colour_CIELAB": {"L*": 78, "a*": 1, "b*": 4, "C*": 4}, "sunlight_absorbed_by_an_opaque_piece_percent": 42, "daylight_through_a_10_nm_film_percent": 23, "width_of_hyperbolic_range_eV": 0.0, "absorption_of_a_small_sphere_in_water_um2_per_um3": {"400 to 700 nm": 14, "700 to 1350 nm": 4.4}, "mean_interband_ε2_from_800_to_2500_nm": 45}, "ground_state": {"method": "r²SCAN", "program": "dft", "energy_above_hull_meV_per_atom": 0, "magnetic_order": "none"}, "notes_on_the_results": {"notes": ["The free electrons' plasma energy is 2.46 eV (2.1 across c and 3.0 along c). The plasmon is given for light polarised along c, where the crystal conducts best. That polarisation's ε₁ first rises through zero at 1.49 eV, but with an ε₂ of 29 that is too damped to count as a plasmon. The lowest zero that is sharp, or has little loss, is the plasmon at 18.36 eV.", "Up to 8 eV, the mean ε₂ of the transitions between bands has a local peak of 11 at 6.9 eV. For light polarised along c, the ε₂ of the transitions between bands is already over 1 at 0.3 eV, the lowest energy that is looked at, so no onset is given. A clear window, in which it stays under 1 just above the plasmon, is looked for only where the plasmon lies under 5 eV.", "At 633 nm, depending on the polarisation, it reflects 54% across c and 62% along c, a contrast of 8 points.", "The absorption of a small sphere of it in water has no strong, clear peak between 0.5 and 5 eV, but rises to 50 μm² per μm³ by 5 eV. The sphere's plasmon needs ε₁ near −3.5 and a small ε₂.", "From 4.70 eV to 6.43 eV, ε₁ is negative for one polarisation and positive for another, and that is the widest of several such stretches. But to count as hyperbolic it has to be larger in size than ε₂ in both, and no such range is 0.05 eV wide. Within that stretch it comes nearest at 5.64 eV, where ε is 1.5 + 8.4i across c and −1.9 + 9.3i along c."]}, "run_times": {"this_property": ["r²SCAN single point with independent-particle optics (13 atoms, 392 k-points, 91 empty bands): 35 min on 4 vCPUs (AMD EPYC)."]}}